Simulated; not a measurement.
{"formula": "BaIrO5", "space_group": "P-1", "property": "Mössbauer parameters", "of": {"nucleus": "193Ir"}, "method": {"name": "r²SCAN", "program": "dft", "known_error": "These runs use the DFT code's usual PAW data, as the ground state did."}, "notes": ["The hyperfine field rests on the calculated magnetic order, leaves out its orbital and dipolar parts, which can be as large, and isn't given as a value. It has hardly been tested at this nucleus, and may be several times off.", "Spin–orbit coupling is left out, which can move the gradients at and beside Ir. In our tests it moved some heavy elements' by next to nothing, and Bi's in Bi₂Se₃ by over half.", "The gradients are those of the magnetic state, whose order, uneven filling of the orbitals or slight distortion can give a site a gradient or an asymmetry that the structure's symmetry forbids.", "The gradient at Ir depends on how its open d shell is filled, which spin–orbit coupling, left out here, can change. In our tests on four salts of Fe with nearly degenerate d orbitals, the splittings were mostly 1.6 to 3 times too large.", "The remaining notes are on the crystal's structure and ground state.", "The ground state's two gaps alone don't show whether spin–orbit coupling has inverted the bands.", "r²SCAN can choose the wrong magnetic order, or give one to a crystal that really has none."], "caution": "The crystal's structure or ground state is in some doubt; see the notes after the results.", "values": {"sites": {"Ir": {"isomer_shift_mm_per_s": 2.42, "quadrupole_splitting_mm_per_s": 1.08, "Vzz_1e21_V_per_m2": 6.71, "asymmetry": 0.53, "Vzz_axis": "at 76° to its shortest bond (to O)", "contact_hyperfine_field_T": null}}}, "structure": {"cell": {"a": 4.829, "b": 5.958, "c": 6.913, "alpha": 78.86, "beta": 83.51, "gamma": 89.91}, "sites": [["Ba", "2i", 0.1154, 0.2105, 0.1823], ["Ir", "2i", 0.4539, 0.6832, 0.3132], ["O", "2i", 0.1787, 0.7108, 0.1503], ["O", "2i", 0.2614, 0.8355, 0.4815], ["O", "2i", 0.2837, 0.396, 0.4865], ["O", "2i", 0.343, 0.0675, 0.8244], ["O", "2i", 0.3587, 0.5126, 0.8224]], "relaxed_in": "r²SCAN", "starting_structure": "a calculated one from the Alexandria database"}, "ground_state": {"method": "r²SCAN", "program": "dft", "energy_above_hull_meV_per_atom": 127, "magnetic_order": "antiferromagnetic"}, "notes_on_the_results": {"notes": ["The parameters are for atoms at rest. Velocities are for the γ ray of 73 keV. The splitting has the sign of eQVzz, for the ground level's tabulated quadrupole moment Q of +751 mb (Stone, IAEA, INDC(NDS)-0833, 2021).", "At Ir the calculation gives a contact hyperfine field of size 28.6 T.", "By Löwdin's projections in the DFT code, Ir's d orbitals hold 6.38 electrons, and dxy + dx²−y² − (dxz + dyz)/2 − dz² is −0.14, with z along the axis of Vzz. These counts move charge from anions to cations, so they compare only between sites with like neighbours, and to about 0.03 electron. A positive imbalance makes Vzz more positive, but uneven p orbitals, which aren't counted, often outweigh it.", "The isomer shift is against Ir metal, from the density at the nucleus by a straight line that is fitted to the measured shifts of 7 sites. So few sites make the known error itself unsure, and five of them are complex ions, which we calculated in salts of our own choice.", "The remaining notes are on the crystal's structure and ground state.", "In r²SCAN, a gap as narrow as this crystal's is often half the real one, or less."]}, "run_times": {"this_property": ["r²SCAN single point with electric field gradients (28 atoms, 120 k-points, spin-polarised): 1.8 min on 16 vCPUs (Intel Xeon).", "r²SCAN single point (28 atoms, 120 k-points, spin-polarised): 73 s on 16 vCPUs (AMD EPYC).", "Together these used 48 vCPU-minutes."]}}